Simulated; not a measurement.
{"formula": "CuHg2AlSe4", "space_group": "I-4", "property": "point defect", "of": {"defect": "Se vacancy"}, "method": {"name": "HSE06 supercell at one k-point, with the atoms held where r²SCAN+rVV10 left them after a search in PBEsol, and corrected for its size", "program": "VASP 6.6.1, with our DFT code for the band gap and the permittivities, and pydefect 0.10.1 for the correction", "known_error": "Seven anion vacancies' levels were 0.5 eV from measured ones on average."}, "notes": ["Only the nearest neighbours are listed, so longer bonds may be left out.", "The remaining notes are on the crystal's structure and ground state.", "r²SCAN+rVV10 puts Cu's and Ag's filled d levels too high, so such a compound's gap is typically 0.6 to 1.1 eV too narrow, and can close."], "caution": "Some of these results are doubtful; see the notes after them.", "values": {"host_band_gap_eV": 0.87}, "structure": {"cell": {"a": 5.887, "c": 11.466}, "sites": [["Cu", "2a", 0, 0, 0], ["Hg", "2b", 0, 0, 0.5], ["Hg", "2c", 0, 0.5, 0.25], ["Al", "2d", 0, 0.5, 0.75], ["Se", "8g", 0.21, 0.2506, 0.8758]], "relaxed_in": "r²SCAN+rVV10", "starting_structure": "a calculated one from the Alexandria database"}, "ground_state": {"method": "r²SCAN+rVV10", "program": "our DFT code", "energy_above_hull_meV_per_atom": 7, "magnetic_order": "none"}, "notes_on_the_results": {"notes": ["Charges from +2 to −2 were calculated, in a supercell of 48 atoms whose images lie 10.9 Å apart. There, at one mean-value k-point, away from Γ, VASP relaxed 15 defect structures with PBEsol, and then, with r²SCAN+rVV10, the best at each charge that the defect held. A relaxation stops, often at its first step in the second functional, once it is predicted to gain under 4 meV more in the first or 8 meV in the second, and that gain is counted. One that runs out of steps may have up to 50 meV left. The size correction (after Kumagai and Oba) uses a static permittivity of 16.1 to 18.8 by axis, from our DFT code's perturbation theory with r²SCAN. That functional gives this crystal a direct gap of only 0.18 eV, so the permittivity is a rough one, from a coarse k-mesh that avoids the points of high symmetry.", "VASP then ran HSE06 on four of the defect's structures and on the perfect cell, with the atoms held. Those are the states that were stable in r²SCAN or might become so, and the hybrid hasn't tested any other charge. The valence-band top is the perfect cell's highest level, moved by r²SCAN's step from its k-point to the true top, and the gap of 0.9 eV is HSE06's by our DFT code. These values leave out spin–orbit coupling, which narrows the ground state's gap by 0.05 eV.", "As the Fermi level rises through the gap, the defect's charge seems to go from +2 to 0. (+2/0) isn't settled: at a charge of +1, not every starting structure settled in the search for a distortion that traps its electron. Whatever that state's energy, the charges +2 and 0 cross 0.43 eV above the valence-band top and 0.45 eV below the conduction-band bottom. The charge of 0 may not be stable at all, since the state at a charge of +1 may lie lower. No negative state was found to be stable in the gap (though the crossing (0/−1) lies only 0.48 eV inside the conduction band).", "Counting from the valence-band top, the study from r²SCAN+rVV10's energies, in the same gap, has (+2/0) unsettled at 0.16 eV.", "At a charge of +2, its nearest Cu (at first 2.39 Å away) moves about 0.6 Å outwards, its nearest Al (at first 2.40 Å away) moves about 0.65 Å outwards, and its 2 nearest Hg (at first 2.67 Å away) move about 0.55 Å outwards. At a charge of 0, one Hg atom nearby moves 2.2 Å, into the empty site, and then has 1 Al at 2.73 Å and 1 Cu at 2.77 Å.", "Not every starting structure settled in the search for a distortion that traps an electron at a charge of +2, so a lower state at a charge of +1 may have been missed."]}, "run_times": {"this_property": ["Our DFT code, r²SCAN single point, 2 runs (8 atoms): 8 s (4×4×4 k-mesh) and 17 s (200 k-points) on 4 vCPUs (AMD EPYC).", "Our DFT code, r²SCAN single point with band energies, 4 runs (8 atoms): from 13 s (128 k-points, bands at 3 k-points) to 29 s (128 k-points, bands at 97 k-points) on 4 vCPUs (AMD EPYC), summing to 69 s.", "Our DFT code, HSE06 single point with band energies, 2 runs (8 atoms, 75 k-points): 59 s (bands at 1 k-point) and 81 s (bands at 3 k-points) on 16 vCPUs (AMD EPYC).", "Our DFT code, HSE06 single point (8 atoms, 75 k-points): 58 s on 16 vCPUs (AMD EPYC).", "Our DFT code, r²SCAN DFPT permittivity and Born charges with their ground state (8 atoms, 4×4×4 k-mesh): 3.1 min on 16 vCPUs (AMD EPYC).", "Our DFT code, r²SCAN DFPT Γ-point phonons with their ground state (8 atoms, 4×4×4 k-mesh): 12 min on 16 vCPUs (AMD EPYC).", "pydefect, finite-size charge corrections, 20 runs: 2 s each on 4 vCPUs, summing to 40 s.", "Its runs, timed or not, include those on the perfect crystal, and the semilocal search for the defect's structures."]}}